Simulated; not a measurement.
{"formula": "PbTmCuSe3", "space_group": "Pnma", "property": "electric field gradients and quadrupole couplings", "method": {"name": "r²SCAN", "program": "our DFT code", "known_error": "In our tests on 74 crystals, 83 quadrupole couplings of various elements lay typically 10% from the measured ones, and within 25% four times in five, though small ones can be far off."}, "notes": ["The gradients are for atoms at rest. Vzz is the tensor's principal value of largest size. A coupling is the size of eQVzz/h, for the isotope's tabulated quadrupole moment Q (Stone, IAEA, INDC(NDS)-0833, 2021). A site's number counts its element's sites in the structure's order.", "Spin–orbit coupling is left out, which can move the gradients at and beside Pb. In our tests it moved some heavy elements' by next to nothing, and Bi's in Bi₂Se₃ by over half.", "We haven't compared a gradient at Pb with measurement, so the known error doesn't cover it.", "Any hyperfine field from the 4f moments of Tm is left out.", "The remaining notes are on the crystal's structure and ground state.", "Tm is calculated as trivalent, with its 4f electrons held in the core, so their moment and levels are left out. Its PAW file is pslibrary's, regenerated with an added f projector that was set by agreement with VASP.", "Tm's empty 4f level may really lie below the conduction band, and narrow the gap.", "r²SCAN puts Cu's and Ag's filled d levels too high, so such a compound's gap is typically 0.6 to 1.1 eV too narrow, and can close.", "With spin–orbit coupling a gap in r²SCAN is usually too narrow, so it needn't be nearer the real one than the gap without.", "The ground state's values with spin–orbit coupling are our DFT code's without it, plus the changes that VASP finds in r²SCAN, since our DFT code can't add it with our PAW files that hold 4f electrons in the core."], "caution": "The crystal's structure or ground state is in some doubt; see the notes after the results.", "structure": {"cell": {"a": 10.488, "b": 4.024, "c": 13.531}, "sites": [["Pb", "4c", 0.2254, 0.25, 0.0044], ["Tm", "4c", 0.4809, 0.25, 0.244], ["Cu", "4c", 0.2627, 0.25, 0.7207], ["Se", "4c", 0.0834, 0.25, 0.6084], ["Se", "4c", 0.2341, 0.25, 0.3286], ["Se", "4c", 0.454, 0.25, 0.6161]], "relaxed_in": "r²SCAN", "starting_structure": "a calculated one from the Materials Project"}, "values": {"sites": {"Pb": {"Vzz_1e21_V_per_m2": -6.12, "asymmetry": 0.18}, "Tm": {"Vzz_1e21_V_per_m2": null}, "Cu": {"Vzz_1e21_V_per_m2": -1.39, "asymmetry": 0.4, "Vzz_axis": "towards a neighbouring Se", "isotope": "63Cu", "quadrupole_coupling_size_MHz": 7.37, "highest_NQR_line_MHz": 3.78}, "Se1": {"Vzz_1e21_V_per_m2": 5.38, "asymmetry": 0.37}, "Se2": {"Vzz_1e21_V_per_m2": -11.5, "asymmetry": 0.18}, "Se3": {"Vzz_1e21_V_per_m2": 6.32, "asymmetry": 0.28}}}, "ground_state": {"method": "r²SCAN", "program": "our DFT code", "energy_above_hull_meV_per_atom": 0, "magnetic_order_without_4f_moments": "none"}, "notes_on_the_results": {"notes": ["In 10²¹ V/m², Vzz comes out as +1.98 (asymmetry 0.13) at Tm. That isn't given as a value, since the 4f electrons are frozen as a round shell, which leaves out their own gradient.", "By Löwdin's projections, Cu's d orbitals hold 9.79 electrons, and dxy + dx²−y² − (dxz + dyz)/2 − dz² is +0.01, with z along the axis of Vzz. These counts move charge from anions to cations, so they compare only between sites with like neighbours, and to about 0.03 electron. A positive imbalance makes Vzz more positive, but uneven p orbitals, which aren't counted, often outweigh it.", "The remaining notes are on the crystal's structure and ground state.", "The ground state's band edges weren't searched for again with spin–orbit coupling, so its gap with that may be too wide."]}, "run_times": {"this_property": ["Our DFT code, r²SCAN single point with electric field gradients (24 atoms, 72 k-points): 22 s on 16 vCPUs (AMD EPYC).", "Our DFT code, r²SCAN single point (24 atoms, 72 k-points): 31 s on 16 vCPUs (AMD EPYC).", "Together these used 14 vCPU-minutes."]}}